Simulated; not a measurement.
{"formula": "NaGeTaO5", "space_group": "C2/c", "property": "effective masses", "method": {"name": "r²SCAN without spin–orbit coupling or phonons, as the bare bands' conductivity masses, averaged over each edge's carriers at 300 K", "program": "The DFT code and BoltzTraP2 26.3.1", "known_error": "We have no test on bands as narrow as its holes', whose masses depend strongly on the functional, and whose real carriers often hop as small polarons, while in our tests the electrons' masses of 12 semiconductors were 8% off HSE06's."}, "notes": ["A carrier's mass is the harmonic mean over directions.", "The distance to the next band is the least at one k-point, among the states within 0.1 eV of the edge.", "Spin–orbit coupling on its heavy atoms can change the masses markedly.", "Coordinates of k are in the reciprocal axes of the conventional cell.", "The remaining notes are on the crystal's structure and ground state.", "In a wide-gap oxide of Ti, V, Nb, Ta, Mo or W, the gap in r²SCAN is typically 0 to 15% below the measured edge of absorption, by our tests."], "values": {"electron_mass_mₑ": 0.78, "electron_masses_by_direction_mₑ": {"at 10° from c": 0.53, "along b": 0.9, "at 10° from the normal to the bc plane": 1.1}, "electron_density_of_states_mass_mₑ": 0.77, "effective_density_of_conduction_states_at_300_K_per_cm3": 1.7e+19, "conduction_bottom_at": "Γ", "distance_to_the_next_conduction_band_eV": 0.53, "hole_mass_mₑ": 5.3, "hole_masses_by_direction_mₑ": {"at 14° from the normal to the ab plane": 3.1, "at 14° from a": 8.1, "along b": 8.3}, "hole_density_of_states_mass_mₑ": 9.3, "effective_density_of_valence_states_at_300_K_per_cm3": 7.1e+20, "valence_top_at": "near k = (0.22, 0, −0.13)", "distance_to_the_next_valence_band_eV": 0.01}, "structure": {"cell": {"a": 6.851, "b": 8.914, "c": 7.412, "beta": 114.89}, "sites": [["Na", "4e", 0, 0.3264, 0.25], ["Ge", "4e", 0, 0.6823, 0.25], ["Ta", "4a", 0, 0, 0], ["O", "4e", 0, 0.0665, 0.25], ["O", "8f", 0.0976, 0.2058, 0.6118], ["O", "8f", 0.1957, 0.4391, 0.911]], "relaxed_in": "r²SCAN", "starting_structure": "a measured one from the Crystallography Open Database"}, "ground_state": {"method": "r²SCAN", "program": "dft", "energy_above_hull_meV_per_atom": 0, "magnetic_order": "none"}, "notes_on_the_results": {"notes": ["The valence band comes within 0.02 eV of its top at Γ too."]}, "run_times": {"this_property": ["r²SCAN single point with band energies, 5 runs (16 atoms, 48 k-points): from 6 s (bands at 86 k-points) to 17 s (bands at 320 k-points) on 16 vCPUs (AMD EPYC), summing to 60 s.", "r²SCAN single point with band energies (16 atoms, 48 k-points, bands at 1 k-point): 10 s on 4 vCPUs (AMD EPYC).", "BoltzTraP2, band interpolation and Boltzmann transport (16 atoms, 7 bands, 602 irreducible k-points): 9 s on 4 vCPUs (AMD EPYC).", "Together these used 17 vCPU-minutes."]}}